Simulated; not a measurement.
{"material": "amorphous SiO₂/largely crystalline HfO₂ with an oxide layer of 50% Ce and 50% Nb", "family": "dipole layers between amorphous silica and largely crystalline hafnia", "design": {"dopant": "Nb", "codopant": "Ce", "share": 50}, "added_cations_1e14_per_cm2": {"Ce": 3.63, "Nb": 3.63}, "method": "Learned potentials made this structure. NEP89 quenched the two films, and PET-MAD relaxed them, and then, with every mass set to 25 u, melted the middle of the stack at 5000 K, held it at 3200 K for 4.5 ps, cooled it to 1400 K in 9 ps and then to 100 K, and relaxed it. r²SCAN at 500 eV (PAW, Γ point, dipole correction) then relaxed it for up to 12 steps, towards 0.12 eV/Å. Atoms tagged 0 stayed where the potentials put them, and those tagged 2 moved as one body. The undoped stacks' and crystalline oxides' values were calculated beforehand in the DFT code, with the same PAW files. A threshold shift is the vacuum step of a blank, which is the same stack with a layer of HfO₂, less this stack's.", "check_against_measurements": "This method missed its check: for six elements, differences between mean shifts were 0.32 V off, where 0.25 was allowed and predicting no change gives 0.44. That supports a large change's direction, and not its size. The other quantities are unchecked. No measured shift was compared for Ce. No measured shift was compared for Nb.", "limits": "There is no silicon channel, gate metal or fixed charge, and the layer was put at the interface by hand. The potentials have no explicit long-range electrostatics. PET-MAD's energies favour large dipoles more than r²SCAN's do, so it probably exaggerates differences between layers. The slab's free faces can set its gap. The melt's height is fixed by an assumed volume for each oxide, which the added thickness mostly repeats.", "note": "This is one small glass. Its step scatters from glass to glass by 0.6 to 1.2 V, depending on the layer, so only the mean of many is a prediction. A state's shares are as the DFT code divides it among the atoms, and another division would give other shares.", "zero_of_the_shifts": "The blank only adds HfO₂ to HfO₂, which should shift nothing, yet its vacuum step lies 0.26 ± 0.05 V from that of the stack with no layer, for an unknown cause. So the zero of these shifts is unsure by about that much, and those from the blank were mostly more negative than the measured ones.", "threshold_shift_of_all_cells_V": {"mean": -0.477, "standard_error": 0.052, "cells": 123, "mean_from_the_stack_with_no_layer": -0.204}, "r2SCAN": {"vacuum_step_hafnia_less_silica_eV": -0.573, "slab_gap_eV": 1.574, "highest_filled_state_shares": {"Si": 0.0, "O": 0.94, "Hf": 0.04, "Ce": 0.01, "Nb": 0.01}, "lowest_empty_state_shares": {"Si": 0.0, "O": 0.04, "Hf": 0.0, "Ce": 0.96, "Nb": 0.0}, "threshold_shift_V": -0.967, "largest_force_left_eV_per_angstrom": 0.074, "dopants": {"Ce": {"effective_coordination_number": 5.99, "oxygen_bond_angstrom": 2.293, "share_of_its_oxygens_on_Si": 0.35, "share_of_its_oxygens_on_Hf": 0.57}, "Nb": {"effective_coordination_number": 4.61, "oxygen_bond_angstrom": 1.915, "share_of_its_oxygens_on_Si": 0.37, "share_of_its_oxygens_on_Hf": 0.53}}, "Si_O_Si_bridges": 39, "oxygens_on_one_Si": 18, "O_O_bonds": 0}, "structure_from_the_learned_potentials": {"cell_angstrom": [10.5, 10.5, 30.0], "elements": "Si O Si O O O O Si Si Si O Si Si O O O O O Si O O O Si Si O O Si O O Si Si O Si O O O O O Si O O Si O O O O O Si Si O O O O Si Si O O O O O O Si Si O O O O Si O Si O O O Hf Hf O Hf Hf O Hf Hf O O O O O O O O O Hf Hf Hf O O O O O O O Hf Hf Hf Hf O O O O Hf O O O Hf O O Hf O O O O O Hf O O O O O Hf O O O O Hf O Hf Hf Hf Hf O O O O O Hf O O Ce Nb O O O O O Nb O O O Ce O O Ce Ce O O O O O Nb Nb O", "tags": "11111001000011011001110101010110000100111000010100101100000111001011101122211121121121111122211112121112121211111212221211212212111211111211122111111111111111111111111111", "positions_angstrom": [[7.152, 7.119, 9.854], [9.876, 7.559, 15.578], [1.105, 2.59, 10.391], [4.358, 5.34, 10.353], [7.11, 0.742, 9.519], [4.228, 0.771, 6.099], [3.615, 0.023, 8.454], [0.308, 6.515, 10.231], [8.544, 1.323, 6.215], [1.654, 8.799, 6.719], [7.317, 7.693, 6.196], [6.32, 3.353, 6.251], [5.036, 0.768, 11.395], [7.366, 3.382, 9.898], [10.498, 6.438, 8.64], [8.341, 7.967, 10.519], [5.009, 5.087, 12.916], [3.289, 8.769, 6.55], [4.272, 9.977, 7.069], [5.966, 8.178, 9.647], [1.782, 2.954, 11.803], [8.232, 8.788, 17.207], [1.027, 1.058, 5.93], [6.402, 2.194, 9.278], [3.034, 5.487, 8.116], [5.13, 1.978, 10.275], [7.544, 6.204, 6.839], [0.292, 7.99, 10.885], [8.376, 9.32, 8.079], [5.241, 5.903, 11.604], [7.244, 3.678, 14.458], [3.107, 3.1, 7.225], [0.102, 6.146, 7.06], [7.594, 2.522, 5.666], [7.888, 10.376, 5.799], [6.088, 4.604, 15.166], [9.104, 5.886, 6.532], [1.35, 9.315, 8.261], [3.305, 0.087, 13.566], [9.542, 10.291, 10.164], [9.967, 2.789, 10.773], [2.081, 4.222, 7.76], [1.308, 1.248, 7.536], [0.946, 4.78, 6.753], [2.177, 1.953, 5.152], [4.574, 10.268, 14.545], [8.712, 1.345, 7.859], [4.607, 8.379, 10.491], [7.343, 9.203, 6.799], [6.665, 4.953, 6.258], [2.402, 9.295, 13.239], [1.139, 9.95, 5.672], [8.588, 4.134, 15.18], [3.145, 6.112, 9.618], [8.544, 0.18, 8.983], [5.803, 9.532, 7.191], [6.145, 2.661, 7.729], [0.892, 7.412, 6.411], [7.179, 6.339, 8.418], [7.778, 3.907, 12.801], [1.404, 3.59, 9.133], [8.283, 7.736, 15.968], [2.012, 0.276, 8.647], [4.918, 3.121, 5.414], [1.781, 5.916, 10.474], [10.025, 1.533, 5.57], [1.61, 1.066, 10.011], [9.499, 8.955, 11.147], [6.805, 5.937, 10.988], [3.613, 2.255, 5.925], [3.434, 7.712, 9.58], [6.411, 0.388, 12.148], [2.156, 9.651, 22.999], [9.162, 7.979, 24.129], [0.423, 5.543, 22.521], [9.9, 7.098, 18.347], [9.154, 2.646, 22.019], [5.797, 5.864, 17.054], [9.171, 4.553, 23.026], [3.557, 8.384, 16.985], [5.686, 7.392, 20.196], [7.412, 6.734, 24.257], [2.271, 7.455, 18.3], [8.047, 8.842, 20.252], [5.66, 1.587, 23.703], [9.341, 4.229, 18.363], [7.429, 6.225, 20.552], [5.447, 2.193, 19.882], [2.278, 4.846, 13.877], [5.914, 2.65, 17.328], [3.903, 0.252, 23.536], [7.404, 0.251, 23.548], [5.659, 7.988, 24.123], [5.333, 9.277, 20.357], [3.921, 3.683, 21.472], [0.779, 2.4, 17.676], [1.742, 1.982, 20.038], [3.914, 9.174, 24.839], [7.598, 6.411, 16.568], [9.162, 1.583, 23.719], [1.543, 0.646, 18.355], [0.722, 6.809, 16.97], [4.491, 0.287, 19.544], [3.922, 5.546, 22.519], [3.865, 6.595, 20.627], [2.161, 1.587, 23.701], [7.399, 3.595, 21.412], [2.151, 7.08, 22.322], [0.576, 3.616, 19.297], [4.646, 10.024, 17.636], [0.196, 8.769, 20.562], [3.92, 1.115, 21.677], [2.252, 2.605, 21.898], [5.673, 4.56, 23.016], [4.036, 4.54, 16.879], [0.401, 0.249, 23.546], [5.653, 7.08, 22.317], [3.912, 6.732, 24.26], [2.544, 4.312, 19.152], [0.408, 9.169, 24.848], [2.001, 7.8, 15.689], [9.175, 10.463, 20.363], [7.402, 9.172, 24.848], [0.566, 6.099, 20.542], [2.172, 4.557, 23.018], [0.413, 6.728, 24.266], [7.655, 1.015, 21.677], [7.427, 5.544, 22.519], [0.442, 3.636, 21.469], [9.37, 2.254, 19.985], [6.881, 0.202, 16.078], [5.661, 9.652, 22.987], [4.088, 5.046, 14.698], [2.651, 9.82, 19.651], [10.018, 3.488, 16.349], [9.241, 7.286, 20.163], [5.624, 2.658, 21.915], [2.158, 7.983, 24.128], [3.512, 1.805, 18.092], [3.851, 1.156, 12.442], [0.074, 0.911, 21.716], [9.165, 7.076, 22.321], [9.156, 9.647, 23.002], [1.976, 7.831, 20.318], [9.667, 5.534, 10.918], [4.803, 7.465, 11.827], [4.935, 1.354, 16.071], [2.041, 2.987, 13.722], [2.151, 0.994, 14.312], [3.752, 2.996, 14.718], [7.622, 0.611, 18.891], [5.734, 4.758, 18.841], [2.082, 10.032, 16.784], [4.129, 3.627, 18.511], [9.377, 9.458, 12.66], [4.376, 9.905, 10.8], [5.16, 7.393, 18.202], [7.482, 10.35, 13.936], [0.852, 4.916, 16.779], [9.539, 10.494, 15.415], [0.793, 9.447, 14.741], [7.568, 2.958, 18.85], [7.496, 8.36, 14.682], [4.476, 6.83, 15.783], [0.473, 2.92, 14.629], [10.132, 10.48, 18.514], [8.651, 2.104, 17.025], [8.42, 0.164, 17.218], [8.576, 4.02, 11.162], [6.76, 2.146, 14.424]]}, "structure_after_r2SCAN": {"cell_angstrom": [10.5, 10.5, 30.0], "elements": "Si O Si O O O O Si Si Si O Si Si O O O O O Si O O O Si Si O O Si O O Si Si O Si O O O O O Si O O Si O O O O O Si Si O O O O Si Si O O O O O O Si Si O O O O Si O Si O O O Hf Hf O Hf Hf O Hf Hf O O O O O O O O O Hf Hf Hf O O O O O O O Hf Hf Hf Hf O O O O Hf O O O Hf O O Hf O O O O O Hf O O O O O Hf O O O O Hf O Hf Hf Hf Hf O O O O O Hf O O Ce Nb O O O O O Nb O O O Ce O O Ce Ce O O O O O Nb Nb O", "tags": "11111001000011011001110101010110000100111000010100101100000111001011101122211121121121111122211112121112121211111212221211212212111211111211122111111111111111111111111111", "positions_angstrom": [[7.204, 7.124, 9.853], [10.141, 7.509, 15.49], [1.158, 2.585, 10.388], [4.417, 5.336, 10.33], [7.114, 0.739, 9.506], [4.228, 0.771, 6.099], [3.615, 0.023, 8.454], [0.368, 6.513, 10.216], [8.544, 1.323, 6.215], [1.654, 8.799, 6.719], [7.317, 7.693, 6.196], [6.32, 3.353, 6.251], [5.174, 0.761, 11.405], [7.448, 3.381, 9.856], [10.498, 6.438, 8.64], [8.41, 7.956, 10.508], [5.126, 5.035, 12.879], [3.289, 8.769, 6.55], [4.272, 9.977, 7.069], [6.034, 8.199, 9.665], [1.926, 2.947, 11.744], [8.51, 8.738, 17.127], [1.027, 1.058, 5.93], [6.439, 2.214, 9.276], [3.034, 5.487, 8.116], [5.199, 2.004, 10.309], [7.544, 6.204, 6.839], [0.375, 8.006, 10.824], [8.376, 9.32, 8.079], [5.308, 5.885, 11.584], [7.444, 3.638, 14.436], [3.107, 3.1, 7.225], [0.102, 6.146, 7.06], [7.594, 2.522, 5.666], [7.888, 10.376, 5.799], [6.286, 4.569, 15.104], [9.104, 5.886, 6.532], [1.35, 9.315, 8.261], [3.466, 0.046, 13.563], [9.57, 10.303, 10.141], [10.031, 2.767, 10.794], [2.081, 4.222, 7.76], [1.308, 1.248, 7.536], [0.946, 4.78, 6.753], [2.177, 1.953, 5.152], [4.674, 10.182, 14.596], [8.712, 1.345, 7.859], [4.668, 8.385, 10.502], [7.343, 9.203, 6.799], [6.665, 4.953, 6.258], [2.59, 9.268, 13.119], [1.139, 9.95, 5.672], [8.8, 4.067, 15.148], [3.203, 6.116, 9.608], [8.544, 0.18, 8.983], [5.803, 9.532, 7.191], [6.145, 2.661, 7.729], [0.892, 7.412, 6.411], [7.179, 6.339, 8.418], [7.906, 3.892, 12.776], [1.404, 3.582, 9.12], [8.551, 7.679, 15.894], [2.012, 0.276, 8.647], [4.918, 3.121, 5.414], [1.838, 5.917, 10.459], [10.025, 1.533, 5.57], [1.614, 1.05, 10.01], [9.578, 8.95, 11.097], [6.869, 5.934, 10.972], [3.613, 2.255, 5.925], [3.505, 7.714, 9.576], [6.553, 0.36, 12.131], [2.504, 9.609, 22.901], [9.51, 7.938, 24.031], [0.77, 5.501, 22.423], [10.19, 7.056, 18.24], [9.504, 2.61, 21.931], [6.05, 5.835, 16.976], [9.519, 4.512, 22.928], [3.845, 8.373, 16.88], [6.026, 7.357, 20.096], [7.76, 6.693, 24.159], [2.571, 7.414, 18.19], [8.37, 8.797, 20.16], [6.008, 1.546, 23.605], [9.667, 4.183, 18.264], [7.774, 6.172, 20.451], [5.771, 2.166, 19.803], [2.46, 4.789, 13.836], [6.204, 2.63, 17.29], [4.251, 0.21, 23.438], [7.752, 0.21, 23.45], [6.007, 7.946, 24.024], [5.652, 9.239, 20.269], [4.272, 3.645, 21.362], [1.081, 2.356, 17.57], [2.063, 1.923, 19.953], [4.262, 9.132, 24.741], [7.86, 6.355, 16.486], [9.51, 1.542, 23.621], [1.839, 0.604, 18.269], [1.018, 6.766, 16.882], [4.794, 0.244, 19.482], [4.27, 5.505, 22.421], [4.21, 6.562, 20.526], [2.509, 1.546, 23.603], [7.743, 3.556, 21.32], [2.499, 7.039, 22.224], [0.89, 3.552, 19.218], [4.939, 10.004, 17.557], [0.524, 8.726, 20.464], [4.259, 1.071, 21.578], [2.595, 2.566, 21.804], [6.02, 4.518, 22.918], [4.307, 4.471, 16.853], [0.749, 0.208, 23.448], [6.001, 7.038, 22.219], [4.26, 6.691, 24.162], [2.842, 4.258, 19.101], [0.756, 9.128, 24.75], [2.259, 7.788, 15.586], [9.495, 10.414, 20.292], [7.75, 9.131, 24.75], [0.895, 6.061, 20.442], [2.519, 4.516, 22.92], [0.76, 6.687, 24.168], [7.994, 0.983, 21.583], [7.775, 5.502, 22.421], [0.789, 3.597, 21.391], [9.71, 2.224, 19.9], [7.139, 0.158, 16.03], [6.009, 9.611, 22.889], [4.252, 4.977, 14.688], [2.964, 9.768, 19.56], [10.292, 3.446, 16.273], [9.569, 7.242, 20.072], [5.976, 2.623, 21.836], [2.506, 7.941, 24.03], [3.817, 1.77, 18.033], [4.031, 1.162, 12.496], [0.412, 0.872, 21.624], [9.513, 7.035, 22.223], [9.504, 9.605, 22.904], [2.304, 7.783, 20.218], [9.742, 5.541, 10.927], [4.865, 7.445, 11.819], [5.186, 1.331, 16.039], [2.237, 2.928, 13.658], [2.273, 0.925, 14.271], [3.918, 2.93, 14.698], [7.913, 0.564, 18.838], [6.055, 4.747, 18.759], [2.353, 9.999, 16.7], [4.45, 3.583, 18.499], [9.509, 9.444, 12.613], [4.468, 9.921, 10.8], [5.465, 7.389, 18.104], [7.738, 10.321, 13.907], [1.145, 4.887, 16.609], [9.741, 10.442, 15.336], [1.012, 9.37, 14.659], [7.876, 2.933, 18.779], [7.749, 8.312, 14.624], [4.69, 6.771, 15.72], [0.642, 2.862, 14.506], [10.425, 10.444, 18.426], [8.945, 2.042, 16.955], [8.69, 0.113, 17.17], [8.658, 4.022, 11.129], [6.968, 2.103, 14.396]]}, "run_times": ["melt and quench of 2 cells with the learned potential PET-MAD, 64 runs (170 atoms): 2,594 to 6,460 s each on 4 vCPUs (AMD EPYC, Intel Xeon).", "r²SCAN relaxation, 128 runs (170 atoms): 470 to 13,228 s each on 16 vCPUs (AMD EPYC, Intel Xeon).", "HSE06 single point, 4 runs (170 atoms): 803 to 1,091 s each on 16 vCPUs (AMD EPYC)."]}